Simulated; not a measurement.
{"formula": "Ba4TiN4", "space_group": "P-1", "property": "point defect", "of": {"defect": "Ti vacancy"}, "method": {"name": "r²SCAN supercell at one k-point, searched from several starting structures in PBEsol, corrected for its size, and set against HSE06's band edges", "program": "VASP 6.6.1, with our DFT code for the band edges and the permittivity, and pydefect 0.10.1 for the correction"}, "notes": ["Charges from +4 to −4 were calculated, in a supercell of 54 atoms whose images lie 10.7 Å apart. There, at one mean-value k-point, away from Γ, VASP relaxed 63 defect structures with PBEsol, and then, with r²SCAN, the best at each charge that the defect held. A relaxation stops, often at its first step in the second functional, once it is predicted to gain under 4 meV more in the first or 8 meV in the second, and that gain is counted. One that runs out of steps may have up to 50 meV left. The size correction (after Kumagai and Oba) uses a static permittivity of 21 to 31 by axis.", "Only the nearest neighbours are listed, so longer bonds may be left out.", "The remaining notes are on the crystal's structure and ground state.", "The gap in r²SCAN is typically 20 to 30% too narrow, by our tests."], "caution": "Some of these results are doubtful; see the notes after them.", "structure": {"cell": {"a": 6.716, "b": 6.79, "c": 9.646, "alpha": 72.2, "beta": 79.42, "gamma": 66}, "sites": [["Ba", "2i", 0.2114, 0.005, 0.0617], ["Ba", "2i", 0.2471, 0.7304, 0.4604], ["Ba", "2i", 0.2697, 0.0766, 0.6542], ["Ba", "2i", 0.2914, 0.5245, 0.8797], ["Ti", "2i", 0.2312, 0.3381, 0.2562], ["N", "2i", 0.035, 0.1746, 0.3177], ["N", "2i", 0.0755, 0.6388, 0.1373], ["N", "2i", 0.4004, 0.3141, 0.4113], ["N", "2i", 0.4591, 0.1807, 0.1267]], "relaxed_in": "r²SCAN", "starting_structure": "a calculated one from the Materials Project"}, "values": {"stable_charges": null, "transition_levels": null, "formation_energy_with_fermi_level_at_valence_band_top_eV": null, "formation_energy_with_fermi_level_in_mid_gap_eV": null}, "ground_state": {"method": "r²SCAN", "program": "our DFT code", "energy_above_hull_meV_per_atom": 44, "magnetic_order": "none"}, "notes_on_the_results": {"notes": ["The band edges are HSE06's, by our DFT code, 1.7 eV apart. Aligned by the mean electrostatic potential, HSE06's valence-band top lies 0.43 eV below r²SCAN's, and its conduction-band bottom 0.16 eV above r²SCAN's, whose gap is 1.09 eV with the supercell's settings. Unless it is said below, a deep level stays put while those edges move, so its depth changes by that edge's shift.", "The defect's levels aren't settled, since at a charge of 0 the whole cell rearranged. Started from the same rearrangement, the perfect supercell gains nothing that matters in PBEsol, so the rearrangement is the defect's own, and reaches too far for this cell.", "The study goes on without counting those runs of the defect, so none of the numbers below is settled. As the Fermi level rises through the gap, the defect's charge goes from +4 to +3, then −1, then −4. (+4/+3) lies 0.63 eV above the valence-band top and 1.04 eV below the conduction-band bottom. (+3/−1) lies 0.92 eV above the valence-band top and 0.75 eV below the conduction-band bottom. It takes more than one electron at once (negative U), and there the charge +2 lies 0.12 eV higher, +1 lies 0.19 eV higher and 0 lies 0.08 eV higher. (−1/−4) lies 1.52 eV above the valence-band top and 0.15 eV below the conduction-band bottom. It takes more than one electron at once (negative U), and there the charge −2 lies 0.07 eV higher and −3 lies 0.51 eV higher.", "At a charge of −4, its 4 nearest N (at first 1.96 Å away) move by 0.5 to 0.8 Å outwards. At a charge of −1, with one unpaired electron and 78% of the atoms' spin on two N, one N atom nearby moves 2.3 Å, and then has 1 N at 1.29 Å. At a charge of +3, with one unpaired electron and 69% of the atoms' spin on four Ba, one N atom nearby moves 1.9 Å, into the empty site, and then has 2 N at 1.34 to 1.39 Å, while 2 other N atoms move 1.1 to 1.6 Å, and 4 atoms have between them formed 3 N–N bonds of 1.33 to 1.39 Å. At a charge of +4, one N atom nearby moves 1.7 Å, into the empty site, and then has 2 N at 1.33 to 1.40 Å, while 2 other N atoms move 1.1 to 1.7 Å, and 4 atoms have between them formed 3 N–N bonds of 1.33 to 1.40 Å.", "Formation energy, not settled: 2.96 eV with the Fermi level in mid-gap (−0.18 eV at the valence-band top and 2.03 eV at the conduction-band bottom), with a chemical potential, counted from the element at 0 K, of −4.39 eV for Ti, in equilibrium with solid Ba₁₂N₇ from our own calculations, solid BaN₂ from the Materials Project and solid Ba₅Ti₂N₆ from the Materials Project. By these energies the crystal can't form from N₂ at 1000 K and 1 bar (−1.03 eV for N), so, of the growths that its competing phases allow, the one that needs the least of that gas is taken, whether or not it is the best. Where the energy is below zero, the defect would form until it had moved the Fermi level. These energies put the crystal 44 meV per atom above its competing phases of other formulas, so it is taken as level with them, which narrows the chemical potentials' range or fixes them.", "At a charge of −1 the defect can capture a hole from the valence-band top, which frees 0.84 eV. Its luminescence isn't settled, since its levels aren't, so these numbers are only for information. The atoms then move, by 7.6 amu^½ Å in mass-weighted distance, and give 0.42 eV to phonons, so the emission peaks at 0.41 eV. Of that relaxation, 0.16 eV is the correction for the cell's size, mostly for the ions' polarisation beyond it. The motion and its forces are only those within the cell. By the forces that set off that motion, the phonons' mean energy is 100 meV, and so the Huang–Rhys factor is 4.2. That makes the band 0.49 eV wide at half its height in the cold, and 0.50 eV at 300 K. The two states' parabolas cross 0.10 eV up, which is the classical barrier to capture without light. Any error in HSE06's gap passes into these energies. This capture is at the level (0/−1), 0.84 eV above the valence-band top and 0.83 eV below the conduction-band bottom. That isn't among the levels above, since the state at a charge of 0 misses being stable by 0.08 eV where it comes nearest. In that state, one N atom nearby moves 2.2 Å, and then has 1 N at 1.24 Å.", "At a charge of +2 and 0 at least one starting structure didn't settle, or rearranged the whole cell, and is left out. At a charge of −2 or above, the vacancy's holes can bond the anions around it in many ways. So further starting structures brought those anions together, or moved one towards the empty site. The most promising new structures, if any, were also relaxed in r²SCAN, and count where it finds them clearly lower. A still lower one isn't ruled out. That near the conduction-band bottom, and at so high a charge, (−1/−4) may not lie in the gap at all, given the error of the correction for the cell's size.", "These further numbers aren't settled. Another state at a charge of 0 isn't counted, since the whole cell rearranged. If it is counted, then by r²SCAN's own states, at +4, +3, +2, +1, 0, −1, −2, −3 and −4, (+3/0) lies 0.76 eV below the conduction-band bottom, and (0/−1) lies 0.72 eV below the conduction-band bottom."], "on_the_method": {"known_error": "This sort of defect wasn't checked systematically, but donors' levels deeper than 0.1 eV were 0.4 eV from measured ones on average, and anion vacancies' 0.6 eV; formation energies were 0.5 eV off for Schottky and Frenkel pairs, nearly all in halides, and a like calculation of neutral oxygen vacancies was 0.8 eV off."}}, "run_times": {"this_property": ["Our DFT code, r²SCAN single point (18 atoms, 24 k-points): 18 s on 4 vCPUs (Intel Xeon).", "Our DFT code, HSE06 single point with band energies (18 atoms, 48 k-points, bands at 1 k-point): 2.6 min on 32 vCPUs (Intel Xeon).", "Our DFT code, r²SCAN single point with band energies (18 atoms, 60 k-points, bands at 4 k-points): 10 s on 16 vCPUs (Intel Xeon).", "Our DFT code, r²SCAN DFPT Γ-point phonons, permittivity and Born charges with their ground state (18 atoms, 75 k-points, further k-points of its own for the field's response): 91 s on 16 vCPUs (AMD EPYC).", "pydefect, finite-size charge corrections, 69 runs: 1 to 7 s each on 4 vCPUs, summing to 2.7 min.", "Its runs, timed or not, include those on the perfect crystal, and any on an element, but not those behind its hull of competing phases."]}}